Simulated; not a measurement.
{"formula": "PbYb2AlF9", "space_group": "P-1", "property": "orbital make-up of the electronic states", "method": {"name": "r²SCAN, with Löwdin's projections of the states", "program": "our DFT code", "known_error": "In our tests on 61 crystals, our DFT code and VASP agreed within 0.05 eV on a centre and 1 point on a share nine times in ten, but another choice of orbitals often changes a share by 10 to 60% of itself, and typically moves a centre by 0.1 eV, or by 0.3 for an early metal's d and 0.7 for a metal's p."}, "notes": ["Our DFT code projects the states on free atoms' orbitals, made orthogonal by Löwdin's method, and our own script averages over energy, so counts and shares are approximate.", "The values leave out spin–orbit coupling.", "The remaining notes are on the crystal's structure and ground state.", "r²SCAN binds trivalent Yb too weakly, by about 0.6 eV for each Yb atom beyond its usual error, and divalent YbCl₂ by 0.4, in our tests against measurement. It also puts Yb's filled 4f levels too high, which narrows the gap of a compound of divalent Yb or closes it.", "r²SCAN can give a metal moments that are too large, or that the real one lacks, and can choose the wrong order."], "caution": "The crystal's structure or ground state is in some doubt; see the notes after the results.", "values": {"filled_shells": null, "shares_at_the_fermi_level_percent": null}, "structure": {"cell": {"a": 5.412, "b": 5.481, "c": 12.782, "alpha": 93.61, "beta": 102.46, "gamma": 88.29}, "sites": [["Pb", "2i", 0.2946, 0.312, 0.43], ["Yb", "2i", 0.0625, 0.7867, 0.1067], ["Yb", "2i", 0.428, 0.7152, 0.8676], ["Al", "2i", 0.2674, 0.281, 0.6976], ["F", "2i", 0.0092, 0.3098, 0.5878], ["F", "2i", 0.0812, 0.4642, 0.7843], ["F", "2i", 0.2344, 0.1447, 0.1713], ["F", "2i", 0.2497, 0.4659, 1.0004], ["F", "2i", 0.177, 0.0252, 0.7638], ["F", "2i", 0.2426, 0.9555, 0.9786], ["F", "2i", 0.3872, 0.5808, 0.6814], ["F", "2i", 0.4684, 0.6933, 0.1808], ["F", "2i", 0.4438, 0.1111, 0.6173]], "relaxed_in": "r²SCAN", "starting_structure": "a guess, made by putting other elements into another crystal's structure, and relaxing or resizing it with learned potentials"}, "ground_state": {"method": "r²SCAN", "program": "our DFT code", "energy_above_hull_meV_per_atom": 48, "magnetic_order": "ferromagnetic", "kind_of_order_is_decided_in_this_method": false}, "notes_on_the_results": {"notes": ["A run for this analysis departs from the ground state's: a moment differs by 0.18 μB. So one of the two isn't converged, or they are in different states. For that reason its figures, which follow, don't count as the crystal's values. Filled states per atom, of the shells that this analysis covers, with their centre, and in brackets their mean energies around the 10% and the 90% mark: Pb 6s, 1.9 electrons at −8.22 eV (−10.28 to −5.22); Pb 6p, 1.2 electrons at −2.74 eV (−8.26 to −0.04); Yb 5d, 0.7 electrons at −7.77 eV (−9.03 to −6.16); Yb 4f, 13.5 electrons at −0.90 eV (−1.25 to −0.46); Al 3p, 0.5 electrons at −8.45 eV (−9.47 to −7.00); F 2p, 5.6 electrons at −7.08 eV (−8.80 to −5.75). Energies are from the Fermi level, and states are counted down to −12 eV, or −17 for Pb 6s. A shell may have gaps between its marks, and a little weight in a distant band can pull either one far out. The d shell of Yb is wide enough to take in part of its neighbours' states, so its count can be too high.", "A run for this analysis departs from the ground state's: a moment differs by 0.18 μB. So one of the two isn't converged, or they are in different states. For that reason its figures, which follow, don't count as the crystal's values. States at the Fermi level, per eV and per atom of each element: Pb 6s 0.056, Pb 6p 1.938, Yb 5d 0.018, Yb 4f 5.287, Al 3p 0.010 and F 2p 0.025. So the states there are 15% Pb 6p, 82% Yb 4f, 2% F 2p and 1% in other orbitals. All the states, of both spins, per eV and atom: 0.995 at the Fermi level. Below it they average 0.369 over 0.3 eV and 1.365 over 1.5 eV, and above it 0.272 and 0.085. Within 1.5 eV of the Fermi level, and averaged over about 0.1 eV, that density is highest (5.50) at −1.00 eV, and stays above half of that from −1.13 to −0.88 eV. Unaveraged, it is under 0.002, as in a gap or a very light band, from about +0.08 to +0.98 eV.", "The remaining notes are on the crystal's structure and ground state.", "The crystal's relaxation moved far from the starting structure.", "The magnetic order is undecided, since the lowest states are too close to rank with confidence.", "The ground state's Fermi level lies less than 0.1 eV below a gap of about 0.9 eV, with 2 holes between them for every 26 atoms.", "With an open 4f shell on Yb, the crystal may really have a gap: in our tests r²SCAN left none in NaYbS₂, to which HSE06 gave 2.2 eV."]}, "run_times": {"this_property": ["Our DFT code, r²SCAN single point with density of states, with its SCF unconverged, 2 runs (26 atoms, 936-point k-mesh for the density of states, spin-polarised): 9.2 min (147 k-points) and 27 min (500 k-points) on 16 vCPUs (Intel Xeon).", "Our DFT code, r²SCAN single point with density of states, 2 runs (26 atoms, 936-point k-mesh for the density of states, spin-polarised): 22 min (147 k-points) and 3.5 h (500 k-points) on 32 vCPUs (Intel Xeon).", "Together these used 134 vCPU-hours."]}}